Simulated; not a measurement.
{"series": "The Be–Ti system: Hall coefficients", "what_changes": "the structure, and the share of Ti where the formulas differ", "about": "These values are gathered from the members' own records, and the series may have further members that aren't given here. A pair of members is compared in the methods that have both. The methods disagree on it if two put it in opposite orders, each by more than any stated margin, and it's otherwise too close to tell if one is within that margin. Signs are counted likewise. A percentage is null where the mean size is within the margin. Agreement between methods doesn't show that they're right.", "quantities": [{"quantity": "the mean weak-field Hall coefficient at 295 K, for equal mean free paths, in 1e-10 m³/C", "methods_and_checks": ["Plane-wave PAW DFT, on perfect crystals at zero pressure, some of which may really be disordered, or stable only at another pressure or temperature. The main method is r²SCAN. Every method takes the main one's 0 K lattice. The transport is semiclassical, and the scattering isn't calculated: all states are assumed to have equal paths. The mean is a third of the Hall tensor's trace, and is negative for electrons. Our Hall coefficients missed their lab check, which was fixed beforehand for equal paths. In 15 nonmagnetic compounds at room temperature, two of them silicides and none an aluminide, the main method's differed from the measured ones by a median 59%, with one sign wrong, and 5 of 14 elements' signs were wrong too. For equal times the compounds' differed by 57%, with no sign wrong. With the phonons' own scattering they differed by 39%, with no sign wrong, in the 14 that gave a value. Most of the measurements are of films or were read off figures, and three doubtful ones were left out. Other studies of three of our worst misses, which we looked for only afterwards, differ from those used by up to tenfold and lie nearer to ours, so these figures may overstate our errors up to twofold."], "members": [{"member": "TiBe12 (I4/mmm)", "note": "In HSE06 the program warned of a possible lower state, with a gap or unpaired spins, though true metals can get that warning too. None was searched for. In r²SCAN its ρλ differs 2.1-fold between directions, so a polycrystal's Hall coefficient can lie far from this mean.", "r²SCAN": 2.9, "PBEsol": 2.85, "LAK": 2.95, "HSE06": 3.07}, {"member": "Ti2Be17 (R-3m)", "note": "In HSE06 the program warned of a possible lower state, with a gap or unpaired spins, though true metals can get that warning too. None was searched for.", "r²SCAN": 2.92, "PBEsol": 2.61, "LAK": 3.1, "HSE06": 3.27}, {"member": "TiBe (Pm-3m)", "note": "In HSE06 the program warned that its bands' small overlap may be far off, and that it may really have a gap. In HSE06 the program warned of a possible lower state, with a gap or unpaired spins, though true metals can get that warning too. None was searched for.", "r²SCAN": 14.4, "PBEsol": 16.6, "LAK": 13.1, "HSE06": 18.2}], "agreement": {"margin": 0.05, "all methods": {"on_each_member's_sign": {"agree": 3, "disagree": 0}, "on_each_pair's_order": {"agree": 2, "disagree": 1}}, "PBEsol against r²SCAN": {"on_each_member's_sign": {"agree": 3, "disagree": 0}, "on_each_pair's_order": {"agree": 2, "disagree": 0, "too_close_to_tell": 1}, "mean_difference": 0.613, "mean_absolute_difference_as_percent_of_the_mean_size": 12.7, "mean_absolute_difference_in_changes_between_members_as_percent_of_their_mean_size": 21.8}, "LAK against r²SCAN": {"on_each_member's_sign": {"agree": 3, "disagree": 0}, "on_each_pair's_order": {"agree": 2, "disagree": 0, "too_close_to_tell": 1}, "mean_difference": -0.357, "mean_absolute_difference_as_percent_of_the_mean_size": 7.6, "mean_absolute_difference_in_changes_between_members_as_percent_of_their_mean_size": 12.9}, "HSE06 against r²SCAN": {"on_each_member's_sign": {"agree": 3, "disagree": 0}, "on_each_pair's_order": {"agree": 2, "disagree": 0, "too_close_to_tell": 1}, "mean_difference": 1.44, "mean_absolute_difference_as_percent_of_the_mean_size": 21.4, "mean_absolute_difference_in_changes_between_members_as_percent_of_their_mean_size": 31.6}}}, {"quantity": "the mean weak-field Hall coefficient at 295 K, for equal relaxation times, in 1e-10 m³/C", "methods_and_checks": ["Plane-wave PAW DFT, on perfect crystals at zero pressure, some of which may really be disordered, or stable only at another pressure or temperature. The main method is r²SCAN. Every method takes the main one's 0 K lattice. The transport is semiclassical, and the scattering isn't calculated: all states are assumed to have equal times. The mean is a third of the Hall tensor's trace, and is negative for electrons. Our Hall coefficients missed their lab check, which was fixed beforehand for equal paths. In 15 nonmagnetic compounds at room temperature, two of them silicides and none an aluminide, the main method's differed from the measured ones by a median 59%, with one sign wrong, and 5 of 14 elements' signs were wrong too. For equal times the compounds' differed by 57%, with no sign wrong. With the phonons' own scattering they differed by 39%, with no sign wrong, in the 14 that gave a value. Most of the measurements are of films or were read off figures, and three doubtful ones were left out. Other studies of three of our worst misses, which we looked for only afterwards, differ from those used by up to tenfold and lie nearer to ours, so these figures may overstate our errors up to twofold."], "members": [{"member": "TiBe12 (I4/mmm)", "note": "In HSE06 the program warned of a possible lower state, with a gap or unpaired spins, though true metals can get that warning too. None was searched for. In r²SCAN its ρλ differs 2.1-fold between directions, so a polycrystal's Hall coefficient can lie far from this mean.", "r²SCAN": 3.37, "PBEsol": 3.35, "LAK": 3.42, "HSE06": 3.35}, {"member": "Ti2Be17 (R-3m)", "note": "In HSE06 the program warned of a possible lower state, with a gap or unpaired spins, though true metals can get that warning too. None was searched for.", "r²SCAN": 2.79, "PBEsol": 2.62, "LAK": 3.04, "HSE06": 3.26}, {"member": "TiBe (Pm-3m)", "note": "In HSE06 the program warned that its bands' small overlap may be far off, and that it may really have a gap. In HSE06 the program warned of a possible lower state, with a gap or unpaired spins, though true metals can get that warning too. None was searched for.", "r²SCAN": 6.8, "PBEsol": 5.33, "LAK": 7.95, "HSE06": 14.7}], "agreement": {"margin": 0.05, "all methods": {"on_each_member's_sign": {"agree": 3, "disagree": 0}, "on_each_pair's_order": {"agree": 3, "disagree": 0}}, "PBEsol against r²SCAN": {"on_each_member's_sign": {"agree": 3, "disagree": 0}, "on_each_pair's_order": {"agree": 3, "disagree": 0}, "mean_difference": -0.553, "mean_absolute_difference_as_percent_of_the_mean_size": 12.8, "mean_absolute_difference_in_changes_between_members_as_percent_of_their_mean_size": 36.2}, "LAK against r²SCAN": {"on_each_member's_sign": {"agree": 3, "disagree": 0}, "on_each_pair's_order": {"agree": 3, "disagree": 0}, "mean_difference": 0.483, "mean_absolute_difference_as_percent_of_the_mean_size": 11.2, "mean_absolute_difference_in_changes_between_members_as_percent_of_their_mean_size": 27.4}, "HSE06 against r²SCAN": {"on_each_member's_sign": {"agree": 3, "disagree": 0}, "on_each_pair's_order": {"agree": 3, "disagree": 0}, "mean_difference": 2.78, "mean_absolute_difference_as_percent_of_the_mean_size": 64.7, "mean_absolute_difference_in_changes_between_members_as_percent_of_their_mean_size": 197.5}}}, {"quantity": "the transverse magnetoresistance at 295 K, in 10 T and for a path of 10 nm, in %", "methods_and_checks": ["Plane-wave PAW DFT, on perfect crystals at zero pressure, some of which may really be disordered, or stable only at another pressure or temperature. The main method is r²SCAN. Every method takes the main one's 0 K lattice. The transport is semiclassical, and the scattering isn't calculated: all states are assumed to have equal paths. It's a mean over three axes at right angles, and has no lab check."], "members": [{"member": "TiBe12 (I4/mmm)", "note": "In HSE06 the program warned of a possible lower state, with a gap or unpaired spins, though true metals can get that warning too. None was searched for.", "r²SCAN": 1.4, "PBEsol": 1.5, "LAK": 1.4, "HSE06": 1.4}, {"member": "Ti2Be17 (R-3m)", "note": "In HSE06 the program warned of a possible lower state, with a gap or unpaired spins, though true metals can get that warning too. None was searched for.", "r²SCAN": 2.9, "PBEsol": 2.9, "LAK": 2.9, "HSE06": 2.9}, {"member": "TiBe (Pm-3m)", "note": "In HSE06 the program warned that its bands' small overlap may be far off, and that it may really have a gap. In HSE06 the program warned of a possible lower state, with a gap or unpaired spins, though true metals can get that warning too. None was searched for.", "r²SCAN": 1.7, "PBEsol": 2.1, "LAK": 1.5, "HSE06": 1.8}], "agreement": {"margin": 0.01, "all methods": {"on_each_member's_sign": {"agree": 3, "disagree": 0}, "on_each_pair's_order": {"agree": 3, "disagree": 0}}, "PBEsol against r²SCAN": {"on_each_member's_sign": {"agree": 3, "disagree": 0}, "on_each_pair's_order": {"agree": 3, "disagree": 0}, "mean_difference": 0.167, "mean_absolute_difference_as_percent_of_the_mean_size": 8.3, "mean_absolute_difference_in_changes_between_members_as_percent_of_their_mean_size": 26.7}, "LAK against r²SCAN": {"on_each_member's_sign": {"agree": 3, "disagree": 0}, "on_each_pair's_order": {"agree": 3, "disagree": 0}, "mean_difference": -0.0667, "mean_absolute_difference_as_percent_of_the_mean_size": 3.3, "mean_absolute_difference_in_changes_between_members_as_percent_of_their_mean_size": 13.3}, "HSE06 against r²SCAN": {"on_each_member's_sign": {"agree": 3, "disagree": 0}, "on_each_pair's_order": {"agree": 3, "disagree": 0}, "mean_difference": 0.0333, "mean_absolute_difference_as_percent_of_the_mean_size": 1.7, "mean_absolute_difference_in_changes_between_members_as_percent_of_their_mean_size": 6.7}}}]}